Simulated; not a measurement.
{"formula": "SrCa2Mg", "space_group": "P4mm", "property": "plasma frequency and Fermi velocity", "method": {"name": "r²SCAN", "program": "The DFT code and BoltzTraP2 26.3.1", "known_error": "In our tests on 28 metals, its plasma frequencies missed the measured ones by 13% in the median and were mostly too high, most of all in the magnets Fe and FeSn, at 1.7 and 2.6 times the measured."}, "notes": ["BoltzTraP2 interpolated the bands from 780 irreducible k-points. The sums over the Fermi surface are at 300 K, without spin–orbit coupling. The plasma frequency is Drude's, unscreened. All electrons are taken to have one mean free path λ, which isn't calculated. Correlations that make electrons heavier are left out."], "values": {"plasma_frequency_eV": 4.1, "rms_fermi_velocity_1e5_m_per_s": 5.15, "resistivity_times_mean_free_path_1e-16_ohm_m2": 16.3, "lowest_plasma_frequency_eV": 4.05, "highest_plasma_frequency_eV": 4.2, "resistivity_times_mean_free_path_along_best_axis_1e-16_ohm_m2": 15.2, "resistivity_times_mean_free_path_along_worst_axis_1e-16_ohm_m2": 17.0}, "structure": {"cell": {"a": 4.092, "c": 9.642}, "sites": [["Sr", "1a", 0, 0, 0], ["Ca", "1a", 0, 0, 0.4193], ["Ca", "1b", 0.5, 0.5, 0.6918], ["Mg", "1b", 0.5, 0.5, 0.2291]], "relaxed_in": "r²SCAN", "starting_structure": "a calculated one from the Alexandria database"}, "ground_state": {"method": "r²SCAN", "program": "dft", "energy_above_hull_meV_per_atom": 32, "magnetic_order": "none"}, "notes_on_the_results": {"notes": ["The plasma frequency is 4.05 eV in the ab plane and 4.20 along c, with a root mean square of 4.10. On their own k-mesh, these sums have 0.98 states per eV and atom at the Fermi level.", "The resistivity times λ is 17.0 × 10⁻¹⁶ Ω m² in the ab plane and 15.2 along c, with a harmonic mean of 16.3."]}, "run_times": {"this_property": ["r²SCAN single point with band energies, 6 runs (4 atoms, 294 k-points): from 12 s (bands at 56 k-points) to 22 s (bands at 320 k-points) on 4 vCPUs (AMD EPYC), summing to 1.7 min.", "r²SCAN single point with band energies (4 atoms, 294 k-points, bands at 780 k-points): 11 s on 16 vCPUs (AMD EPYC).", "BoltzTraP2, band interpolation and Boltzmann transport, 4 runs (4 atoms, 5 bands): from 5 s (56 irreducible k-points) to 7 s (780 irreducible k-points) on 4 vCPUs (AMD EPYC), summing to 22 s.", "Together these used 11 vCPU-minutes."]}}